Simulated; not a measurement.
{"formula": "V(BF4)2", "space_group": "C2/m", "property": "band gap", "method": {"name": "HSE06, without phonons or spin–orbit coupling", "program": "dft", "known_error": "In our tests on 44 magnetic insulators of 3d metals, HSE06 missed the measured gap, mostly an edge of absorption, by 0.7 eV on average, and was usually too wide."}, "notes": ["The least direct gap is taken within one spin.", "HSE06's band edges were sought on its k-mesh, at points where the ground state's bands lie at or near their edges, and where its own levels pointed to a narrower gap. So a place that symmetry doesn't fix is usually taken from those bands, and is only rough.", "Excitations within a partly filled d shell can absorb light far below this gap.", "Coordinates of k are in the reciprocal axes of the conventional cell.", "The remaining notes are on the crystal's structure and ground state.", "r²SCAN+U+rVV10 can choose the wrong magnetic order, or give one to a crystal that really has none."], "caution": "The crystal's structure or ground state is in some doubt; see the notes after the results.", "values": {"band_gap_eV": 5.09, "gap_type": "indirect", "valence_top_at": "zone-boundary point k = (1, 0, 0)", "conduction_bottom_at": "zone-boundary point k = (0, 0, 0.5)", "least_direct_gap_eV": 5.14, "least_direct_gap_at": "near k = (0.32, 0, 0.25)", "sizes_of_the_largest_moments_within_atomic_spheres_μB": {"V": 2.31}}, "structure": {"cell": {"a": 9.36, "b": 5.703, "c": 4.84, "beta": 102.56}, "sites": [["V", "2a", 0, 0, 0], ["B", "4i", 0.1997, 0, 0.6707], ["F", "4i", 0.1616, 0, 0.3708], ["F", "4i", 0.3462, 0, 0.7625], ["F", "8j", 0.13, 0.1951, 0.7719]], "relaxed_in": "r²SCAN+U+rVV10 (U = 1 eV on V)", "starting_structure": "a calculated one from the Alexandria database"}, "ground_state": {"method": "r²SCAN+U+rVV10", "program": "dft", "energy_above_hull_meV_per_atom": 37, "band_gap_eV": 3.75, "magnetic_order": "ferromagnetic", "kind_of_order_is_decided_in_this_method": false}, "notes_on_the_results": {"notes": ["Both edges belong to the majority spin.", "The remaining notes are on the crystal's structure and ground state.", "The crystal lies 37 meV per atom above another structure of this formula, one built by analogy with a form of HgB₂F₈, in space group C2/c.", "The magnetic order is undecided, since the lowest states are too close to rank with confidence."]}, "run_times": {"this_property": ["HSE06 single point with band energies (11 atoms, 48 k-points, bands at 5 k-points, spin-polarised): 11 s on 16 vCPUs (AMD EPYC)."]}}